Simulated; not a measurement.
{"reaction": "Ge(NMe2)2 → Ge(NMe2) + NMe2", "what": "Loss of NMe2 from bis(dimethylamido)germanium as a radical, in the gas", "ligands": {"NMe2": "dimethylamido"}, "about": "Each species is calculated as one uncharged molecule in vacuum, in its lowest form found, whatever its form in a real solid, liquid or vapour. Molecules are chosen to fill series, and some have never been made.", "series": ["Loss of NMe2 from M(NMe2)2 as a radical, in the gas", "Loss of X from GeX2 as a radical, in the gas", "Loss of NMe2 from Ge(NMe2)ₙ as a radical, in the gas"], "method": {"program": "The DFT code, in Gaussian basis sets, with all electrons and scalar relativity (X2C).", "structures": "Shapes, conformers and spins were searched with the learned potential OrbMol-v2. The lowest few of each spin were then relaxed in PBE0-D3(BJ), which also gave the harmonic vibrations. That used x2c-TZVPPall on C and H, and the energies' basis on other atoms.", "energies": "Single points on those structures, each with a search for lower electronic states, in x2c-TZVPPall (quadruple zeta from K on) with added diffuse functions, and with no counterpoise correction. Open shells are unrestricted, and so is a singlet where that lowers it. Each species has the spin that is lowest in ωB97M-V, which is the main method. ωB97M(2) is a double hybrid.", "CCSD(T)": "On restricted Hartree–Fock orbitals, in x2c-TZVPPall, plus MP2's change on going to x2c-QZVPPall with added diffuse functions. Hf to Hg instead have cc-pwCVTZ-PP and cc-pwCVQZ-PP, with core potentials. The valence is correlated, with any shells just under it, and the rest is frozen. It isn't extrapolated to a complete basis.", "thermal_terms": "An ideal gas at 1 bar, of rigid rotors with PBE0-D3(BJ)'s unscaled harmonic vibrations. The entropy of modes under about 100 cm⁻¹ is damped by Grimme's formula. Only one conformer counts, so entropies and free energies of floppy molecules are rough. All the methods share these terms, and the spin–orbit shift.", "charges_and_bond_orders": "Intrinsic charges and spin populations come from the DFT code's own form of intrinsic atomic orbitals, and bond orders are Wiberg–Mayer indices in similar orbitals.", "spin_orbit_coupling": "Only degenerate radicals' first-order lowering is counted, from their PBE0 orbitals, or for a free atom from the DFT code's built-in PBE atom."}, "check_against_measurements": "This reaction counts as unchecked, as the check had too few cases like it. On 36 measured main-group bond enthalpies (nearly all to H, halogens or alkyls, and none of them to Ga or In), ωB97M-V is off by a mean of 10 kJ/mol (3.1%), and passes the marks that were set beforehand.", "check_of_the_search": "Of 139 random reactions that were searched again, with 2.5 times the effort and other random starts, 0 of 263 species and 2 of 32 saddles came out over 4 kJ/mol lower. The largest fall in a barrier was 41 kJ/mol (13%). The reaction enthalpies moved by a mean of 0.1 kJ/mol (0.04%). That leaves out 1 whose repeat hadn't ended.", "products_less_reactants": {"enthalpy_at_298_K_kJ_per_mol": {"ωB97M-V": 282.4, "PBE0-D3(BJ)": 272.2, "r²SCAN-D4": 263.9, "ωB97M(2)": 292.4, "CCSD(T)": 287.0}, "agreement": "The 5 values agree on its sign. They span 29 kJ/mol, or 10% of ωB97M-V's.", "its_parts_kJ_per_mol": {"ωB97M-V electronic energy": 294.0, "spin–orbit shift": 0.0, "PBE0-D3(BJ) zero-point energy": -13.8, "heating to 298 K": 2.3}, "PBE0-D3(BJ)_entropy_at_298_K_J_per_mol_K": 187, "ωB97M-V_Gibbs_energy_at_1_bar_kJ_per_mol": {"298 K": 227, "500 K": 188, "700 K": 151}, "D3(BJ)_dispersion's_part_of_PBE0's_value_kJ_per_mol": 13.3}, "the_broken_bond_in_PBE0-D3(BJ)": {"ligand": "NMe2", "distances_Å": {"Ge–N": 1.842}, "bond_order": 1.06, "relaxed_force_constant_N_per_m": 324, "ligand's_intrinsic_charge_e": -0.26, "ligand's_Bader_charge_e": -0.53, "electronic_energy_to_part_the_unrelaxed_fragments_kJ_per_mol": 291, "their_relaxation_afterwards_kJ_per_mol": {"the rest": -6, "the ligand": -2}}, "ceilings_on_the_rate": {"method": "A rough ceiling, as no path was searched: the equilibrium constant, times the rate at which the two products would rejoin if every collision of hard spheres 5 Å across did so, and at most kT/h. A barrier to rejoining, a change of spin or the need to line up makes the real rate lower, perhaps by powers of ten. It's the forward rate alone, in the high-pressure limit, so a small molecule at a reactor's pressure can be far slower, and a surface far faster. The rates aren't checked against measurements, and an error of 10 kJ/mol changes one 8-fold at 300 °C. The methods share their entropies, whose error can be tenfold too, and isn't in the spread.", "200 °C": {"log10_of_the_rate_per_s": {"ωB97M-V": -11.5, "PBE0-D3(BJ)": -10.4, "r²SCAN-D4": -9.5, "ωB97M(2)": -12.6, "CCSD(T)": -12.0}, "spread_across_methods_in_powers_of_ten": 3.2, "in_ωB97M-V": {"set_by": "the products' parting", "ΔH_kJ_per_mol": 281, "log10_of_the_prefactor_of_exp(−ΔH/RT)_per_s": 19.5}}, "300 °C": {"log10_of_the_rate_per_s": {"ωB97M-V": -6.1, "PBE0-D3(BJ)": -5.2, "r²SCAN-D4": -4.4, "ωB97M(2)": -7.0, "CCSD(T)": -6.5}, "spread_across_methods_in_powers_of_ten": 2.6, "in_ωB97M-V": {"set_by": "the products' parting", "ΔH_kJ_per_mol": 280, "log10_of_the_prefactor_of_exp(−ΔH/RT)_per_s": 19.4}}, "400 °C": {"log10_of_the_rate_per_s": {"ωB97M-V": -2.3, "PBE0-D3(BJ)": -1.6, "r²SCAN-D4": -0.9, "ωB97M(2)": -3.1, "CCSD(T)": -2.7}, "spread_across_methods_in_powers_of_ten": 2.2, "in_ωB97M-V": {"set_by": "the products' parting", "ΔH_kJ_per_mol": 279, "log10_of_the_prefactor_of_exp(−ΔH/RT)_per_s": 19.3}}}, "species": [{"species": "Ge(NMe2)2", "name": "bis(dimethylamido)germanium", "formula": "C4H12GeN2", "spin": "singlet", "spins_tried": ["singlet", "triplet"], "starts_relaxed": {"by the learned potential": 38, "by DFT, until clearly higher": 2}, "in_PBE0-D3(BJ)": {"bonds_to_the_centre": [{"ligand": "NMe2", "count": 2, "distances_Å": {"Ge–N": 1.842}, "bond_order": 1.06, "relaxed_force_constant_N_per_m": 324, "ligand's_intrinsic_charge_e": -0.26}], "angles_degrees": {"N–Ge–N": [102]}, "centre's_charge_e": {"intrinsic": 0.53, "Bader": 1.06}, "dipole_moment_D": 1.11, "highest_filled_level_eV": -5.83, "orbital_gap_eV": 4.82, "zero_point_energy_kJ_per_mol": 431.3, "entropy_at_298_K_J_per_mol_K": 408, "strongest_harmonic_infrared_bands_[cm⁻¹,km/mol]": [[563, 80], [987, 230], [1245, 76], [2980, 400], [3017, 170]], "atoms_Å": "Ge 0.000 0.000 0.000; C 2.560 -0.321 -1.474; N 1.308 0.352 -1.249; C 1.173 1.561 -2.021; H 3.392 0.391 -1.391; H 2.719 -1.102 -0.733; H 2.623 -0.774 -2.473; H 0.261 2.094 -1.737; H 1.111 1.355 -3.098; H 2.025 2.237 -1.864; C -0.340 -2.340 1.517; N 0.238 -1.799 0.312; C 0.784 -2.813 -0.552; H 0.419 -2.790 2.170; H -1.084 -3.116 1.293; H -0.837 -1.550 2.088; H 0.054 -3.620 -0.696; H 1.020 -2.402 -1.532; H 1.695 -3.273 -0.142"}}, {"species": "Ge(NMe2)", "name": "(dimethylamido)germanium", "formula": "C2H6GeN", "spin": "doublet", "⟨S²⟩_in_ωB97M-V": 0.754, "spins_tried": ["doublet", "quartet"], "starts_relaxed": {"by the learned potential": 34, "by DFT, until clearly higher": 2}, "in_PBE0-D3(BJ)": {"bonds_to_the_centre": [{"ligand": "NMe2", "count": 1, "distances_Å": {"Ge–N": 1.818}, "bond_order": 1.25, "relaxed_force_constant_N_per_m": 364, "ligand's_intrinsic_charge_e": -0.18}], "centre's_charge_e": {"intrinsic": 0.18, "Bader": 0.49}, "centre's_intrinsic_spin_population": 1.02, "dipole_moment_D": 1.69, "highest_filled_level_eV": -4.5, "orbital_gap_eV": 2.76, "zero_point_energy_kJ_per_mol": 214.7, "entropy_at_298_K_J_per_mol_K": 316, "strongest_harmonic_infrared_bands_[cm⁻¹,km/mol]": [[1000, 90], [1219, 33], [1484, 28], [2997, 167], [3040, 64]], "atoms_Å": "Ge 0.000 0.000 0.000; C 0.654 -2.253 1.674; N 0.909 -0.879 1.307; C 1.965 -0.278 2.090; H 1.551 -2.870 1.538; H -0.145 -2.666 1.058; H 0.357 -2.331 2.727; H 1.714 -0.284 3.159; H 2.124 0.754 1.779; H 2.907 -0.827 1.969"}}, {"species": "NMe2", "name": "dimethylaminyl radical", "formula": "C2H6N", "smiles": "C[N]C", "spin": "doublet", "⟨S²⟩_in_ωB97M-V": 0.754}], "run_times": ["search over shapes, conformers and spins, with the learned potential OrbMol-v2, 3 runs (9 to 19 atoms): 11 to 137 s each on 4 vCPUs (AMD EPYC).", "PBE0-D3(BJ) relaxations and vibrations, in the DFT code (19 atoms): 148 s on 8 vCPUs (AMD EPYC).", "single points in four functionals, with PBE0's charges and bond orders, in the DFT code (19 atoms): 118 s on 8 vCPUs (AMD EPYC).", "PBE0-D3(BJ) relaxations and vibrations, in the DFT code, 2 runs (9 to 10 atoms): 16 to 190 s each on 4 vCPUs (AMD EPYC).", "single points in four functionals, with PBE0's charges and bond orders, in the DFT code, 2 runs (9 to 10 atoms): 31 to 85 s each on 4 vCPUs (AMD EPYC).", "CCSD(T) in a triple-zeta basis, and MP2 in a quadruple-zeta one, in the DFT code (19 atoms): 329 s on 16 vCPUs (AMD EPYC).", "CCSD(T) in a triple-zeta basis, and MP2 in a quadruple-zeta one, in the DFT code, 2 runs (9 to 10 atoms): 28 to 176 s each on 8 vCPUs (AMD EPYC).", "PBE0-D3(BJ) single points of the two unrelaxed fragments, in the DFT code (10 atoms): 12 s on 4 vCPUs (AMD EPYC)."]}